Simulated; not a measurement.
{"formula": "C18H24CuN2O12", "space_group": "P-1", "property": "Bader charges", "method": {"name": "r²SCAN+rVV10, with Bader's analysis of the density", "program": "our DFT code", "known_error": "In our tests on over 100 crystals, our DFT code's and VASP's mean charges of an element differed by 0.01 e in the median, and by about 0.3 e at most, in perchlorates, where our DFT code's match a calculation with all the electrons."}, "notes": ["Sites are numbered by element in the order of the structure's list, and are given only where an element's atoms differ by 0.05 e or more.", "A Bader charge is not an oxidation state: in a salt it's usually smaller, and in an alloy it also counts how the atoms share the space.", "Our own script averages the atoms' charges, and gives any maximum of the density on a bond between two like atoms of a non-metal or metalloid to those atoms.", "The remaining notes are on the crystal's structure and ground state.", "r²SCAN binds monovalent Cu in oxides too weakly against divalent Cu and the metal, by about 0.1 eV for each Cu atom in our test against measurement. So it makes Cu₂O unstable against CuO and Cu, though the real one is stable.", "Without a U, the gap in r²SCAN+rVV10 of a compound with moments on an open d shell can be several times too narrow.", "r²SCAN+rVV10 can choose the wrong magnetic order, or give one to a crystal that really has none."], "caution": "The crystal's structure or ground state is in some doubt; see the notes after the results.", "structure": {"cell": {"a": 4.758, "b": 9.347, "c": 11.648, "alpha": 75.83, "beta": 83.51, "gamma": 82.66}, "sites": [["N", "2i", 0.3346, 0.1599, 0.5937], ["H", "2i", 0.0549, 0.4651, 0.8541], ["H", "2i", -0.0008, 0.517, 0.6284], ["H", "2i", 0.1013, 0.2793, 0.1453], ["H", "2i", 0.1477, 0.6629, 0.108], ["H", "2i", 0.1762, 0.0846, 0.6239], ["H", "2i", 0.2849, 0.6337, 0.3012], ["H", "2i", 0.3065, 0.6836, 0.6593], ["H", "2i", 0.3328, 0.6299, 0.9104], ["H", "2i", 0.3251, 0.1373, 0.4227], ["H", "2i", 0.3487, 0.1885, 0.7634], ["H", "2i", 0.4065, 0.2004, 0.2174], ["H", "2i", 0.5372, 0.5148, 0.8554], ["Cu", "1a", 0, 0, 0], ["C", "2i", 0.0576, 0.5367, 0.5332], ["C", "2i", 0.0964, 0.0522, 0.2245], ["C", "2i", 0.2642, 0.643, 0.4868], ["C", "2i", 0.2587, 0.1813, 0.1591], ["C", "2i", 0.3644, 0.6799, 0.3663], ["C", "2i", 0.3738, 0.7105, 0.565], ["C", "2i", 0.4141, 0.1765, 0.0391], ["C", "2i", 0.4248, 0.1915, 0.4777], ["C", "2i", 0.4342, 0.2214, 0.6716], ["O", "2i", -0.0096, 0.033, 0.8302], ["O", "2i", 0.0492, 0.0352, 0.3351], ["O", "2i", 0.1153, 0.5704, 0.1658], ["O", "2i", 0.2976, 0.1314, 0.9638], ["O", "2i", 0.3378, 0.5576, 0.8617], ["O", "2i", 0.3448, 0.777, 0.9824]], "relaxed_in": "r²SCAN+rVV10", "starting_structure": "a measured one from the Crystallography Open Database"}, "values": {"mean_charges_e": {"N": -1.38, "H": 0.33, "Cu": 1.28, "C": 0.48, "O": -1.26}, "charges_of_unlike_sites_e": {"H1": 0.64, "H2": 0.1, "H3": 0.1, "H4": 0.63, "H5": 0.56, "H6": 0.15, "H7": 0.13, "H8": 0.62, "H9": 0.17, "H10": 0.2, "H11": 0.05, "H12": 0.63, "C1": -0.04, "C2": 1.72, "C3": 0.0, "C4": -0.05, "C5": 0.0, "C6": 0.01, "C7": 1.73, "C8": 0.46, "C9": 0.48}, "mean_basin_volumes_Å3": {"N": 13.1, "H": 4.0, "Cu": 9.5, "C": 8.9, "O": 16.9}}, "ground_state": {"method": "r²SCAN+rVV10", "program": "our DFT code", "energy_above_hull_meV_per_atom": 158, "magnetic_order": "ferromagnetic", "kind_of_order_is_decided_in_this_method": false}, "notes_on_the_results": {"notes": ["The remaining notes are on the crystal's structure and ground state.", "Its volume ends 7% smaller than in the measured structure from which it began. The calculation leaves out thermal and zero-point expansion.", "The magnetic order is undecided, since the lowest states are too close to rank with confidence."]}, "run_times": {"this_property": ["Our DFT code, r²SCAN+rVV10 single point with Bader charges (57 atoms, 96 k-points, spin-polarised): 2.0 min on 16 vCPUs (AMD EPYC)."]}}